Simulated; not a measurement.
{"formula": "Cu3Au7Al2", "space_group": "P-1", "property": "orbital make-up of the electronic states", "method": {"name": "r²SCAN, with Löwdin's projections of the states", "program": "our DFT code", "known_error": "In our tests on 61 crystals, our DFT code and VASP agreed within 0.05 eV on a centre and 1 point on a share nine times in ten, but another choice of orbitals often changes a share by 10 to 60% of itself, and typically moves a centre by 0.1 eV, or by 0.3 for an early metal's d and 0.7 for a metal's p."}, "notes": ["Our DFT code projects the states on free atoms' orbitals, made orthogonal by Löwdin's method, and our own script averages over energy, so counts and shares are approximate.", "A shell's centre is the mean energy of the middle 80% of its filled states, over all its element's atoms, and its marks are the means around their 10% and 90% points. Its count includes its share of the bonds, so a formally empty shell has one too.", "Energies are from the Fermi level, and states are counted down to −12 eV, or −17 for Al 3p. A shell may have gaps between its marks, so its centre is a mean and needn't be a level. Weight in a distant band can pull a mark far out, and the centre too.", "Densities of states are of both spins, and are converged to about 5%, except beside narrow peaks and in dips. Those at the Fermi level are averaged over about 0.1 eV, so beside a steep edge they take in its tail.", "These states are calculated without spin–orbit coupling, which would split Au 5d."], "caution": "Some of these results are doubtful; see the notes after them.", "structure": {"cell": {"a": 4.144, "b": 4.763, "c": 10.822, "alpha": 99.51, "beta": 90.77, "gamma": 112.98}, "sites": [["Cu", "1a", 0, 0, 0], ["Cu", "2i", 0.4874, 0.9518, 0.6096], ["Au", "1e", 0.5, 0.5, 0], ["Au", "2i", 0.165, 0.3189, 0.5473], ["Au", "2i", 0.2092, 0.428, 0.2793], ["Au", "2i", 0.4679, 0.9327, 0.8506], ["Al", "2i", 0.11, 0.2252, 0.7771]], "relaxed_in": "r²SCAN", "starting_structure": "a calculated one from the Alexandria database"}, "values": {"filled_shells": {"Cu 3d": {"electrons_per_atom": 9.8, "centre_eV": -2.67, "lower_mark_eV": -4.5, "upper_mark_eV": -1.9}, "Au 5d": {"electrons_per_atom": 9.7, "centre_eV": -4.99, "lower_mark_eV": -6.7, "upper_mark_eV": -2.9}, "Al 3p": {"electrons_per_atom": 2.5, "centre_eV": -4.4, "lower_mark_eV": -7.7, "upper_mark_eV": -0.6}}, "states_at_the_fermi_level_per_eV_per_atom": 0.26, "mean_states_per_eV_per_atom_in_ranges_from_the_fermi_level": {"−1.5 to 0 eV": 0.32, "−0.3 to 0 eV": 0.26, "0 to 0.3 eV": 0.26, "0 to 1.5 eV": 0.26}, "shares_at_the_fermi_level_percent": {"Al 3p": 26, "Au 5d": 16, "Cu 3d": 9, "the rest": 48}, "states_at_the_fermi_level_per_eV_per_atom_of_its_element": {"Cu 3d": 0.091, "Au 5d": 0.071, "Al 3p": 0.4}}, "ground_state": {"method": "r²SCAN", "program": "our DFT code", "energy_above_hull_meV_per_atom": 56, "magnetic_order": "none"}, "notes_on_the_results": {"notes": ["Within 1.5 eV of the Fermi level the density of states, per eV and atom and averaged over about 0.1 eV, is highest (0.40) at the lower end of that range. Within 1.5 eV of the Fermi level it is lowest (0.24) at the upper end of that range.", "The rest of the states lies in shells that aren't named, such as most elements' outer s, or in no orbital, as between the atoms. At the Fermi level it is so large that the named shells are a poor description. Most metals' empty p shells aren't projected on, so their neighbours' counts and shares take in part of that weight."]}, "run_times": {"this_property": ["Our DFT code, r²SCAN single point with density of states (12 atoms, 288 k-points, 1,785-point k-mesh for the density of states): 80 s on 16 vCPUs (AMD EPYC)."]}}